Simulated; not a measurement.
{"material": "amorphous Zn₇₂Sn₁₆Al₁₂ oxide", "family": "amorphous oxide semiconductors", "design": {"base": "Zn", "second": "Sn", "second_percent": 16, "third": "Al", "third_percent": 12, "fourth": null, "fourth_percent": 0}, "nominal_atomic_percent": {"Al": 5.41, "O": 54.95, "Sn": 7.21, "Zn": 32.43}, "method": "One cell of this glass, which learned potentials quenched from the melt and DFT then relaxed. One cell's values scatter about the glass's. Springs kept the hot anions from pairing. So fast a quench leaves more disorder than a real glass has, and the composition may really crystallise or unmix. VASP then calculated the cells in r²SCAN+rVV10 at one k-point, without spin. A cell counts as relaxed if no force is over 0.15 eV/Å. A learned potential proposes how the ions follow a strain or a field, and directions in which it slides are pinned. That can leave one cell's modulus a fifth too high. The moduli are Voigt's averages, an upper bound. Neighbours are counted within 1.32 times the cation's usual distance to its three nearest anions, and their means are over the cations. The mean bond length averages each kind of bond's median. The formation energy is from the elements' crystals and molecules, whose runs had their own cutoff and k-meshes, with no correction. The electrons' responses are plain r²SCAN's. The spectrum is of independent electrons on a finer mesh, with the empty bands raised by HSE06's shift. Tauc's line is fitted where α is 30,000 to 200,000 per cm, and no gap is given where it ends well below the cells' lowest transitions. The index is at 633 nm, from ε∞ in a finite field, with that spectrum's dispersion.", "check_against_measurements": {"summary": "Against measurements on dense films and bulk glasses of oxides and oxynitrides, this method's mean error, and its root-mean-square error in a change, were: density 1% low and 5% (45 cases); Young's modulus 18% low and 21% (29 cases); index 1% high and 3% (34 cases); dielectric constant κ 3% low and 37% (76 cases); Tauc gap 13% low and 23% (31 cases, and 1 with no value). Over amorphous materials of all sorts, they were 1% high and 2% for 50 bond lengths, and 1% high and 13% for 53 coordination numbers. No formation energy or thermal conductivity was compared.", "properties": {"density": {"bar": "met", "least_change_taken_as_resolved": "12%"}, "Young's modulus": {"bar": "missed, with an error in a change of 21% (23% among films), against a bar of 11% and 64% for predicting no change", "least_change_taken_as_resolved": "26%"}, "refractive index": {"bar": "missed, with an error in a change of 4.1% among films, against a bar of 3.5% and 19% for predicting no change", "least_change_taken_as_resolved": "7%"}, "dielectric constant κ": {"bar": "missed, with an error in a change of 37% (45% among films), against a bar of 15% and 90% for predicting no change", "least_change_taken_as_resolved": "57%"}, "mean bond length": {"bar": "missed, with an error in a change of 2.7% among films, against a bar of 2% and 22% for predicting no change", "least_change_taken_as_resolved": "4%"}, "mean coordination number": {"bar": "missed, with an error in a change of 13% (15% among films), against a bar of 10% and 69% for predicting no change", "least_change_taken_as_resolved": "17%"}}}, "atoms_in_the_cell": {"Al": 4, "O": 54, "Sn": 8, "Zn": 32}, "density_g_per_cm3": 5.633, "youngs_modulus_gpa": 112.589, "mean_coordination": 4.682, "mean_bond_length_angstrom": 2.003, "formation_energy_ev_per_atom": -1.786, "bulk_modulus_gpa": 123.6, "shear_modulus_gpa": 41.756, "failures": [], "structure_from_the_learned_potential": {"cubic_cell_side_angstrom": 10.584, "positions_angstrom": {"Al": [[6.426, 4.795, 8.357], [8.763, 10.504, 6.191], [9.923, 2.793, 4.831], [3.715, 4.89, 2.777]], "O": [[3.29, 3.331, 2.093], [1.095, 2.582, 4.504], [2.3, 4.701, 6.185], [9.653, 0.973, 5.006], [9.491, 3.127, 6.66], [7.256, 0.919, 5.776], [5.96, 5.693, 9.797], [8.947, 0.733, 7.888], [0.735, 1.444, 1.851], [2.312, 5.694, 3.356], [6.039, 1.682, 3.395], [5.115, 4.556, 3.786], [0.767, 9.291, 1.232], [5.229, 7.548, 7.076], [8.609, 0.099, 1.931], [3.75, 1.245, 8.968], [8.043, 5.335, 7.933], [9.958, 4.591, 4.491], [2.326, 7.548, 5.603], [9.402, 9.538, 10.051], [9.196, 6.251, 0.427], [4.481, 5.911, 1.589], [2.311, 10.37, 4.203], [7.256, 8.024, 9.315], [7.62, 5.315, 2.639], [6.458, 0.402, 9.937], [8.753, 2.67, 3.233], [7.688, 9.257, 7.059], [6.594, 3.003, 8.495], [4.913, 9.806, 5.374], [10.294, 9.306, 6.104], [4.273, 8.559, 10.139], [10.549, 7.05, 3.436], [10.068, 7.337, 8.604], [2.315, 6.596, 8.167], [2.994, 3.972, 9.93], [7.838, 9.26, 4.305], [10.447, 6.524, 6.191], [7.861, 6.969, 5.673], [4.306, 2.37, 6.057], [3.553, 0.706, 1.078], [7.129, 3.832, 5.317], [0.351, 4.077, 9.016], [6.504, 7.853, 1.66], [1.845, 9.161, 8.4], [1.255, 1.541, 7.033], [4.915, 4.765, 7.417], [3.136, 8.516, 2.493], [0.317, 4.293, 1.703], [1.496, 6.791, 0.374], [5.106, 7.436, 4.311], [9.077, 2.093, 10.383], [6.071, 3.184, 1.12], [0.911, 1.204, 9.724]], "Sn": [[1.044, 5.702, 4.838], [10.317, 2.22, 8.352], [7.809, 9.933, 8.997], [0.873, 7.913, 7.224], [3.475, 8.743, 4.454], [10.221, 0.293, 0.655], [6.897, 3.552, 3.232], [6.383, 8.379, 5.617]], "Zn": [[9.591, 5.462, 9.202], [3.717, 6.37, 6.782], [5.414, 1.052, 5.174], [7.648, 9.151, 2.267], [2.144, 10.423, 2.198], [5.18, 4.137, 5.64], [6.094, 6.414, 3.024], [9.658, 2.866, 1.491], [4.581, 10.489, 10.159], [5.411, 7.552, 8.945], [7.595, 2.505, 6.792], [2.17, 0.385, 8.279], [9.557, 5.627, 2.385], [2.408, 2.736, 5.887], [1.511, 3.013, 2.717], [4.527, 7.85, 1.34], [4.739, 4.515, 0.227], [2.605, 2.084, 10.508], [2.522, 7.839, 9.7], [9.406, 7.951, 4.773], [1.418, 7.535, 2.195], [8.054, 0.786, 3.703], [10.35, 7.847, 10.531], [8.604, 5.122, 5.906], [4.707, 1.918, 2.001], [8.309, 7.324, 7.664], [7.352, 6.717, 0.286], [1.451, 4.865, 0.266], [7.106, 2.227, 10.331], [2.067, 4.68, 8.199], [0.88, 0.368, 5.277], [4.716, 2.521, 7.978]]}}, "structure_relaxed_by_dft": {"cubic_cell_side_angstrom": 10.577, "positions_angstrom": {"Al": [[6.426, 4.789, 8.349], [8.765, 10.506, 6.207], [9.92, 2.79, 4.827], [3.709, 4.892, 2.772]], "O": [[3.285, 3.334, 2.087], [1.101, 2.577, 4.506], [2.318, 4.711, 6.168], [9.647, 0.975, 5.014], [9.491, 3.13, 6.658], [7.254, 0.917, 5.778], [5.959, 5.686, 9.785], [8.951, 0.733, 7.891], [0.735, 1.425, 1.87], [2.32, 5.725, 3.348], [6.038, 1.675, 3.392], [5.107, 4.545, 3.778], [0.779, 9.273, 1.212], [5.223, 7.539, 7.065], [8.62, 0.099, 1.928], [3.753, 1.241, 8.956], [8.04, 5.33, 7.93], [9.96, 4.583, 4.472], [2.308, 7.548, 5.6], [9.388, 9.538, 10.045], [9.189, 6.249, 0.436], [4.479, 5.907, 1.583], [2.312, 10.362, 4.219], [7.247, 8.02, 9.315], [7.613, 5.313, 2.632], [6.449, 0.408, 9.934], [8.746, 2.662, 3.236], [7.679, 9.256, 7.05], [6.592, 3.001, 8.484], [4.911, 9.797, 5.366], [10.282, 9.299, 6.102], [4.26, 8.549, 10.122], [10.539, 7.054, 3.438], [10.053, 7.335, 8.603], [2.307, 6.592, 8.16], [2.996, 3.961, 9.902], [7.81, 9.248, 4.278], [10.436, 6.5, 6.194], [7.855, 6.964, 5.668], [4.306, 2.374, 6.053], [3.552, 0.705, 1.08], [7.134, 3.836, 5.306], [0.358, 4.08, 9.016], [6.491, 7.852, 1.653], [1.824, 9.158, 8.4], [1.253, 1.555, 7.042], [4.913, 4.759, 7.415], [3.141, 8.524, 2.494], [0.319, 4.283, 1.699], [1.497, 6.773, 0.378], [5.089, 7.417, 4.316], [9.08, 2.106, 10.361], [6.069, 3.185, 1.122], [0.917, 1.206, 9.726]], "Sn": [[1.043, 5.7, 4.832], [10.31, 2.226, 8.362], [7.796, 9.929, 8.991], [0.863, 7.903, 7.222], [3.471, 8.731, 4.457], [10.229, 0.289, 0.652], [6.892, 3.548, 3.224], [6.378, 8.371, 5.607]], "Zn": [[9.587, 5.461, 9.207], [3.708, 6.362, 6.769], [5.407, 1.051, 5.175], [7.651, 9.143, 2.239], [2.147, 10.415, 2.209], [5.183, 4.144, 5.633], [6.086, 6.412, 3.022], [9.638, 2.866, 1.495], [4.575, 10.476, 10.151], [5.403, 7.54, 8.938], [7.594, 2.51, 6.784], [2.169, 0.383, 8.273], [9.552, 5.625, 2.387], [2.415, 2.734, 5.885], [1.503, 3.006, 2.713], [4.518, 7.849, 1.332], [4.728, 4.515, 0.214], [2.609, 2.079, 10.496], [2.505, 7.837, 9.7], [9.392, 7.954, 4.762], [1.437, 7.506, 2.199], [8.046, 0.772, 3.706], [10.341, 7.845, 10.536], [8.618, 5.122, 5.91], [4.705, 1.914, 2.001], [8.295, 7.32, 7.666], [7.338, 6.696, 0.292], [1.439, 4.852, 0.247], [7.101, 2.233, 10.326], [2.078, 4.672, 8.185], [0.88, 0.366, 5.286], [4.707, 2.532, 7.974]]}}, "run_times": ["melt and quench on the learned potential PET-MAD-S 1.6 (with VASP's single points, to correct its pressure), 6 runs (98 to 102 atoms): 3,046 to 4,496 s each on 16 vCPUs (AMD EPYC).", "r²SCAN+rVV10 relaxation in VASP, 6 runs (98 to 102 atoms): 961 to 3,496 s each on 16 vCPUs (AMD EPYC, Intel Xeon).", "r²SCAN response to a field in VASP, 4 runs (98 to 102 atoms): 1,481 to 4,330 s each on 16 vCPUs (AMD EPYC, Intel Xeon).", "r²SCAN+rVV10 force constants in VASP, 4 runs (98 to 102 atoms): 2,128 to 2,894 s each on 16 vCPUs (AMD EPYC, Intel Xeon).", "r²SCAN+rVV10 elastic constants in VASP, 5 runs (98 to 102 atoms): 2,356 to 4,427 s each on 16 vCPUs (AMD EPYC, Intel Xeon).", "HSE06 levels in VASP, 4 runs (98 to 102 atoms): 203 to 1,410 s each on 16 vCPUs (AMD EPYC, Intel Xeon).", "r²SCAN optical spectrum in VASP, 4 runs (98 to 102 atoms): 1,285 to 3,043 s each on 16 vCPUs (AMD EPYC, Intel Xeon).", "r²SCAN+rVV10 elastic constants in VASP, with no result: 4,834 s on 16 vCPUs (AMD EPYC)."]}